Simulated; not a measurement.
{"formula": "Ca5Sn2P6", "space_group": "Pbam", "property": "phonon spectrum", "method": {"name": "harmonic phonons by finite displacements in r²SCAN", "program": "The DFT code for the forces and phonopy 4.13 for the interpolation, with our own scripts for the force constants and sums", "known_error": "In our tests of r²SCAN on insulators without moments, the highest optical frequency at Γ, without any longitudinal shift, was typically 1.3% from the measured one (91 crystals) and the entropy at 298 K 1.2% (62), with nine in ten within about 6 and 4%, but one soft polar mode was 30% too low."}, "notes": ["The force constants are from frozen waves at 8 distinct wavevectors, on a superlattice that is at least 8 Å across.", "The LO–TO splitting is from Born charges and ε∞ found by perturbation theory with r²SCAN.", "The optical frequencies at Γ are without the shift of the longitudinal modes.", "On a superlattice under 10 Å across the displacements may be off by 5% or more, since it has few of the long waves on which they rest.", "The sums over the modes are given whether or not the crystal survives to each temperature, and leave out anharmonicity and thermal expansion.", "An instability between the calculated wavevectors could be missed, as could a weak one to a uniform strain.", "The Debye temperature is that of a Debye spectrum with the same mean frequency, and can lie far from the usual one, which rests on the sound waves.", "The dispersion's lines are in the reciprocal axes of the conventional cell, and run from Γ up to the wave that doubles the primitive cell. A point with * is interpolated, which is least sure for the lowest branches, and can make a real mode imaginary. At ζ = 0 the longitudinal modes have their shift for that direction. On a superlattice under 10 Å across, a low mode with * can be off by half or more, as one was in our test of HfVGe.", "Wavevectors q are in the reciprocal axes of the conventional cell.", "The values leave out spin–orbit coupling."], "values": {"has_imaginary_modes": false, "highest_frequency_cm-1": 355, "optical_frequencies_at_gamma_cm-1": [40, 48, 70, 74, 75, 83, 83, 87, 92, 93, 93, 98, 99, 103, 105, 106, 106, 107, 107, 123, 123, 127, 136, 139, 140, 142, 147, 151, 156, 163, 164, 169, 173, 174, 176, 182, 182, 184, 186, 190, 192, 193, 194, 199, 208, 209, 210, 212, 223, 224, 229, 231, 231, 233, 235, 240, 245, 255, 260, 284, 285, 285, 286, 291, 302, 305, 313, 317, 319, 320, 325, 332, 333, 344, 354], "highest_longitudinal_frequency_at_gamma_cm-1": 355, "frequencies_at_zone_boundary_cm-1": {"q = (0, 1/2, 0)": [27, 27, 32, 32, 65, 65, 72, 72, 80, 80, 90, 90, 93, 93, 95, 95, 97, 97, 107, 107, 109, 109, 126, 126, 129, 129, 142, 142, 144, 144, 150, 150, 169, 169, 174, 174, 177, 177, 179, 179, 187, 187, 189, 189, 194, 194, 209, 209, 211, 211, 223, 223, 226, 226, 230, 230, 240, 240, 243, 243, 257, 257, 284, 284, 285, 285, 300, 300, 309, 309, 322, 322, 323, 323, 333, 333, 354, 354], "q = (1/2, 0, 0)": [41, 41, 43, 43, 59, 59, 74, 74, 77, 77, 90, 90, 93, 93, 96, 96, 104, 104, 107, 107, 115, 115, 126, 126, 133, 133, 137, 137, 140, 140, 144, 144, 163, 163, 170, 170, 178, 178, 179, 179, 183, 183, 189, 189, 194, 194, 213, 213, 215, 215, 223, 223, 226, 226, 230, 230, 238, 238, 253, 253, 258, 258, 284, 284, 285, 285, 296, 296, 312, 312, 324, 324, 325, 325, 342, 342, 346, 346], "q = (1/2, 1/2, 0)": [47, 47, 54, 54, 61, 61, 65, 65, 81, 81, 86, 86, 92, 92, 96, 96, 105, 105, 107, 107, 115, 115, 129, 129, 135, 135, 135, 135, 138, 138, 142, 142, 163, 163, 166, 166, 180, 180, 180, 180, 188, 188, 189, 189, 199, 199, 207, 207, 215, 215, 223, 223, 229, 229, 230, 230, 240, 240, 244, 244, 258, 258, 284, 284, 285, 285, 302, 302, 304, 304, 323, 323, 325, 325, 341, 341, 346, 346], "q = (0, 0, 1/2)": [79, 82, 83, 86, 90, 91, 93, 93, 99, 109, 109, 109, 113, 124, 127, 129, 131, 136, 138, 138, 142, 143, 144, 152, 152, 155, 155, 159, 163, 164, 164, 164, 166, 166, 170, 171, 173, 175, 177, 186, 187, 187, 192, 194, 197, 205, 208, 214, 214, 217, 221, 226, 226, 227, 242, 244, 245, 250, 264, 269, 271, 274, 286, 287, 290, 292, 294, 296, 297, 297, 299, 300, 303, 303, 312, 313, 324, 327], "q = (1/2, 0, 1/2)": [80, 80, 88, 88, 96, 96, 98, 98, 101, 101, 106, 106, 116, 116, 125, 125, 135, 135, 136, 136, 141, 141, 144, 144, 154, 154, 155, 155, 159, 159, 166, 166, 169, 169, 172, 172, 180, 180, 184, 184, 186, 186, 192, 192, 201, 201, 213, 213, 219, 219, 222, 222, 223, 223, 244, 244, 247, 247, 266, 266, 274, 274, 284, 284, 290, 290, 295, 295, 296, 296, 299, 299, 305, 305, 313, 313, 326, 326], "q = (0, 1/2, 1/2)": [81, 81, 87, 87, 90, 90, 91, 91, 101, 101, 109, 109, 120, 120, 129, 129, 134, 134, 137, 137, 147, 147, 149, 149, 153, 153, 155, 155, 163, 163, 163, 163, 165, 165, 171, 171, 175, 175, 181, 181, 185, 185, 195, 195, 202, 202, 211, 211, 213, 213, 225, 225, 228, 228, 243, 243, 248, 248, 268, 268, 271, 271, 286, 286, 292, 292, 295, 295, 297, 297, 301, 301, 301, 301, 314, 314, 325, 325], "q = (1/2, 1/2, 1/2)": [82, 82, 88, 88, 96, 96, 97, 97, 102, 102, 104, 104, 116, 116, 122, 122, 136, 136, 138, 138, 140, 140, 150, 150, 151, 151, 155, 155, 161, 161, 164, 164, 165, 165, 171, 171, 182, 182, 186, 186, 187, 187, 191, 191, 199, 199, 213, 213, 220, 220, 221, 221, 224, 224, 244, 244, 247, 247, 269, 269, 272, 272, 284, 284, 289, 289, 295, 295, 296, 296, 300, 300, 304, 304, 314, 314, 325, 325]}, "dispersion_cm-1": {"(ζ, 0, 0)": {"ζ = 0": [0, 0, 0, 40, 48, 70, 74, 75, 83, 83, 87, 93, 93, 93, 98, 99, 103, 105, 106, 106, 107, 114, 123, 123, 127, 135, 139, 140, 142, 147, 151, 156, 163, 165, 169, 173, 174, 179, 182, 182, 184, 186, 190, 192, 194, 196, 199, 208, 210, 212, 223, 224, 229, 229, 231, 231, 235, 240, 244, 255, 259, 260, 284, 285, 285, 286, 291, 305, 312, 317, 319, 320, 325, 330, 333, 344, 344, 354], "ζ = 1/4*": [21, 22, 40, 46, 54, 61, 66, 70, 83, 87, 90, 92, 93, 95, 97, 99, 102, 104, 106, 106, 107, 118, 122, 126, 126, 137, 137, 138, 144, 145, 147, 153, 160, 166, 167, 175, 176, 176, 177, 181, 184, 185, 187, 191, 193, 198, 207, 211, 213, 213, 223, 223, 225, 229, 230, 231, 238, 239, 248, 254, 258, 260, 284, 285, 285, 286, 292, 302, 311, 315, 321, 323, 325, 328, 337, 344, 345, 351], "ζ = 1/2": [41, 41, 43, 43, 59, 59, 74, 74, 77, 77, 90, 90, 93, 93, 96, 96, 104, 104, 107, 107, 115, 115, 126, 126, 133, 133, 137, 137, 140, 140, 144, 144, 163, 163, 170, 170, 178, 178, 179, 179, 183, 183, 189, 189, 194, 194, 213, 213, 215, 215, 223, 223, 226, 226, 230, 230, 238, 238, 253, 253, 258, 258, 284, 284, 285, 285, 296, 296, 312, 312, 324, 324, 325, 325, 342, 342, 346, 346]}, "(0, ζ, 0)": {"ζ = 0": [0, 0, 0, 40, 48, 70, 74, 75, 83, 84, 87, 91, 93, 93, 98, 99, 103, 105, 106, 106, 107, 107, 123, 123, 128, 135, 139, 140, 143, 147, 151, 156, 163, 166, 169, 173, 174, 176, 182, 184, 186, 187, 190, 192, 193, 194, 200, 208, 209, 212, 223, 224, 229, 231, 231, 233, 235, 238, 240, 245, 255, 261, 284, 285, 285, 286, 298, 302, 305, 313, 319, 320, 325, 325, 332, 333, 354, 355], "ζ = 1/4*": [14, 17, 35, 36, 44, 70, 74, 75, 81, 87, 88, 88, 92, 94, 96, 97, 99, 102, 106, 107, 107, 109, 122, 125, 129, 133, 140, 141, 142, 146, 151, 153, 166, 167, 172, 174, 176, 176, 181, 184, 185, 187, 189, 191, 194, 197, 199, 208, 210, 214, 223, 223, 229, 229, 229, 231, 235, 241, 242, 244, 255, 260, 284, 284, 285, 286, 299, 302, 306, 312, 320, 321, 324, 324, 332, 333, 354, 354], "ζ = 1/2": [27, 27, 32, 32, 65, 65, 72, 72, 80, 80, 90, 90, 93, 93, 95, 95, 97, 97, 107, 107, 109, 109, 126, 126, 129, 129, 142, 142, 144, 144, 150, 150, 169, 169, 174, 174, 177, 177, 179, 179, 187, 187, 189, 189, 194, 194, 209, 209, 211, 211, 223, 223, 226, 226, 230, 230, 240, 240, 243, 243, 257, 257, 284, 284, 285, 285, 300, 300, 309, 309, 322, 322, 323, 323, 333, 333, 354, 354]}, "(0, 0, ζ)": {"ζ = 0": [0, 0, 0, 40, 48, 70, 74, 75, 83, 83, 87, 91, 93, 93, 99, 100, 103, 105, 106, 106, 107, 107, 123, 123, 127, 135, 139, 140, 142, 149, 151, 156, 163, 165, 169, 173, 174, 176, 182, 182, 184, 190, 192, 193, 193, 194, 199, 208, 209, 210, 212, 223, 224, 229, 231, 233, 235, 240, 245, 255, 260, 261, 284, 285, 286, 291, 302, 305, 313, 317, 319, 320, 321, 325, 332, 333, 344, 354], "ζ = 1/4*": [50, 62, 76, 79, 80, 81, 82, 87, 94, 97, 99, 100, 102, 105, 106, 106, 124, 125, 132, 133, 134, 137, 140, 140, 147, 148, 150, 152, 153, 154, 162, 163, 164, 167, 170, 172, 175, 182, 183, 184, 185, 188, 189, 189, 192, 201, 206, 210, 214, 218, 223, 223, 224, 226, 228, 232, 234, 237, 248, 257, 257, 268, 290, 290, 291, 295, 298, 299, 304, 304, 305, 308, 314, 314, 320, 327, 329, 335], "ζ = 1/2": [79, 82, 83, 86, 90, 91, 93, 93, 99, 109, 109, 109, 113, 124, 127, 129, 131, 136, 138, 138, 142, 143, 144, 152, 152, 155, 155, 159, 163, 164, 164, 164, 166, 166, 170, 171, 173, 175, 177, 186, 187, 187, 192, 194, 197, 205, 208, 214, 214, 217, 221, 226, 226, 227, 242, 244, 245, 250, 264, 269, 271, 274, 286, 287, 290, 292, 294, 296, 297, 297, 299, 300, 303, 303, 312, 313, 324, 327]}}, "density_of_states": {"bin_width_cm-1": 20, "percent_of_modes": [0, 1, 2, 4, 8, 8, 8, 9, 9, 9, 7, 8, 4, 2, 8, 7, 4, 1]}, "mean_frequency_cm-1": 190, "mean_frequency_by_element_cm-1": {"Ca": 163, "Sn": 137, "P": 231}, "debye_temperature_of_the_mean_frequency_K": 365, "widest_gap_cm-1": 10, "branch_groups": [{"branches": 62, "range_cm-1": [0, 274], "kinetic_energy_percent": {"Ca": 48, "P": 36, "Sn": 16}}, {"branches": 16, "range_cm-1": [284, 355], "kinetic_energy_percent": {"P": 84, "Sn": 12}}], "zero_point_energy_meV_per_atom": 35.4, "vibrational_free_energy_meV_per_atom": {"50 K": 35, "100 K": 32, "200 K": 16, "298 K": -11, "600 K": -136, "1000 K": -360}, "vibrational_entropy_J_per_K_mol_atoms": {"50 K": 2.5, "100 K": 9.3, "200 K": 21.7, "298 K": 30.6, "600 K": 47.3, "1000 K": 59.9}, "isochoric_heat_capacity_J_per_K_mol_atoms": {"50 K": 5.7, "100 K": 14.2, "200 K": 21.1, "298 K": 23.0, "600 K": 24.4, "1000 K": 24.8}, "isochoric_specific_heat_at_298_K_J_per_g_K": 0.48, "mean_on_site_force_constant_N_per_m": {"Ca": 69, "Sn": 180, "P": 107}, "rms_displacement_along_one_axis_at_298_K_Å": {"Ca": 0.104, "Sn": 0.088, "P": 0.096}, "rms_displacement_along_one_axis_at_0_K_Å": {"Ca": 0.054, "Sn": 0.038, "P": 0.053}, "rms_displacement_by_axis_at_298_K_Å": {"Ca": {"a": 0.103, "b": 0.102, "c": 0.108}, "Sn": {"a": 0.086, "b": 0.092, "c": 0.085}, "P": {"a": 0.097, "b": 0.098, "c": 0.093}}}, "structure": {"cell": {"a": 11.155, "b": 13.83, "c": 4.024}, "sites": [["Ca", "2a", 0, 0, 0], ["Ca", "4g", 0.0724, 0.2478, 0], ["Ca", "4g", 0.1585, 0.51, 0], ["Sn", "4h", 0.1779, 0.7235, 0.5], ["P", "4g", 0.1815, 0.8373, 0], ["P", "4h", 0.0022, 0.6138, 0.5], ["P", "4h", 0.1543, 0.0989, 0.5]], "relaxed_in": "r²SCAN", "starting_structure": "a calculated one from the Alexandria database"}, "ground_state": {"method": "r²SCAN", "program": "dft", "energy_above_hull_meV_per_atom": 14, "magnetic_order": "none"}, "notes_on_the_results": {"notes": ["The zone's boundary is listed only where a wave doubles the cell. The softest mode there has 44% of its kinetic energy on Sn, 28% on Ca and 27% on P, and moves the atoms mostly along c.", "The remaining notes are on the crystal's structure and ground state.", "Another structure of this formula, one built by analogy with a form of Ca₅Sn₂As₆, in space group Pbam too but with its atoms arranged differently, lies 11 meV per atom below the crystal.", "At its size, the gap in r²SCAN is typically 20 to 40% too narrow, by our tests, and can be under half the real one."]}, "run_times": {"this_property": ["r²SCAN single point, 113 runs: from 20 s to 4.2 min (both of those: 26 atoms, 96 k-points) on 16 vCPUs, summing to 3.5 h.", "r²SCAN DFPT permittivity and Born charges with their ground state (26 atoms, 72 k-points, 280-point k-mesh for the density and further k-points of its own for the field's response): 3.0 min on 16 vCPUs (Intel Xeon).", "phonopy, phonon spectrum and thermal properties from given force constants (26 atoms): 5 s on 4 vCPUs (AMD EPYC).", "phonopy, phonon density of states from given force constants (26 atoms): 2 s on 4 vCPUs (AMD EPYC).", "phonopy, phonon dispersion from given force constants (26 atoms): 2 s on 4 vCPUs (AMD EPYC).", "Together these used 56 vCPU-hours."]}}